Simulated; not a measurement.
{"formula": "Li4AgPu3S8", "space_group": "R-3m", "property": "magnetic ground state among collinear orders", "method": {"name": "r²SCAN", "program": "dft", "known_error": "On compounds of Ce, Yb and the actinides in our tests, it told rightly whether a magnet has a net moment or is an antiferromagnet in 29 of 41, and gave moments to 30 of 43 that have no magnetic order."}, "notes": ["The moments are spins alone, and a site's is that within a sphere whose radius is about 0.4 of its atom's shortest bond.", "A label such as S1 counts that element's sites, in the structure's order.", "The values with spin–orbit coupling rest on a further run, with no atom moved and the spins started along c. All the others leave it out. A small change in an actinide's spin doesn't show that the coupling matters little.", "The polarisation is averaged over about 0.1 eV.", "A partly filled 5f shell has several states in r²SCAN, and a calculation can end in one that is up to 0.1 eV per atom above the lowest, with another gap and another ranking of the magnetic orders.", "The moments on plutonium are the spins alone, without the orbital moment, which opposes the spin and is usually as large or larger. The real moments on plutonium, and their order, may be quite different, or they may vanish. With five 5f electrons plutonium's real moment is about 1 μB at most, and with six it is zero, so a larger spin here doesn't mean a larger real moment.", "r²SCAN can give a metal moments that are too large, or that the real one lacks, and can choose the wrong order."], "caution": "Some of these results are doubtful; see the notes after them.", "structure": {"cell": {"a": 7.83, "c": 18.427}, "sites": [["Li", "3a", 0, 0, 0], ["Li", "9e", 0.5, 0, 0], ["Ag", "3b", 0, 0, 0.5], ["Pu", "9d", 0.5, 0, 0.5], ["S", "6c", 0, 0, 0.253], ["S", "18h", 0.1627, 0.8373, 0.0837]], "relaxed_in": "r²SCAN", "starting_structure": "a calculated one from the Alexandria database"}, "values": {"magnetic_order": "ferromagnetic", "kind_of_order_is_decided_in_this_method": false, "net_moment_μB_per_formula_unit": 13.0, "magnetisation_T": 0.46, "site_moments_μB": {"Ag": -0.05, "Pu": 4.28, "S1": -0.08, "S2": -0.1}, "spin_polarisation_at_fermi_level_percent": 99, "whole_band_gap_of_the_insulating_spin_eV": 1.79, "with_spin_orbit": {"sizes_of_spin_moments_μB": {"Pu": 4.08}, "net_spin_moment_μB_per_formula_unit": 12.53}, "without_it_on_the_same_k_points": {"sizes_of_spin_moments_μB": {"Pu": 4.28}, "net_spin_moment_μB_per_formula_unit": 13.0}, "list_of_orders": [{"order": "parallel spins", "energy_meV_per_magnetic_atom": 0}, {"order": "spins opposed in none of the Pu–Pu pairs at 3.91 Å and all at 6.55 Å", "energy_meV_per_magnetic_atom": 1.2}, {"order": "spins opposed in 1/3 of the Pu–Pu pairs at 3.91 Å and 1/6 at 6.55 Å", "energy_meV_per_magnetic_atom": 11.6}, {"order": "spins opposed in 1/3 of the Pu–Pu pairs at 3.91 Å and 1/3 at 6.55 Å", "energy_meV_per_magnetic_atom": 12.6}]}, "ground_state": {"method": "r²SCAN", "program": "dft", "energy_above_hull_meV_per_atom": 26}, "notes_on_the_results": {"notes": ["By their coarse meshes of k-points, the list's energies can be several meV off.", "The magnetic order is undecided, since the lowest states are too close to rank with confidence. One of them has opposed spins and no net moment, and the values are for another.", "This is the lowest state found from eight collinear starts. The list's distances and energies, per Pu, are from rougher runs with fewer k-points, on the structure relaxed from parallel spins. With the full k-points, and relaxed only where that promised a gain, the best other state lies 1.2 meV per Pu higher. The list leaves out further states, from +17.6 up.", "It is a half-metal, with its gap in the minority spin. r²SCAN puts the filled 5f levels of plutonium too high and the empty ones too low, which can close a gap, and then makes its magnetic order and spin polarisation unreliable.", "Spin–orbit coupling takes the ground state's density of states at the Fermi level from 0.43 to 0.71 per eV per atom. So large a change may come from a sharp peak, and is then unreliable."]}}